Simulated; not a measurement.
{"material": "amorphous SiO₂/largely crystalline HfO₂ with an oxide layer of Tl, at 10.9×10¹⁴ cations/cm²", "family": "thinner and thicker dipole layers between amorphous silica and largely crystalline hafnia", "design": {"dopant": "Tl", "codopant": null, "share": 50, "cations": 12}, "added_cations_1e14_per_cm2": {"Tl": 10.88}, "method": "Learned potentials made this structure. NEP89 quenched the two films, and PET-MAD relaxed them, and then, with every mass set to 25 u, melted the middle of the stack at 5000 K, held it at 3200 K for 4.5 ps, cooled it to 1400 K in 9 ps and then to 100 K, and relaxed it. r²SCAN at 500 eV (PAW, Γ point, dipole correction) then relaxed it for up to 12 steps, towards 0.12 eV/Å. Atoms tagged 0 stayed where the potentials put them, and those tagged 2 moved as one body. The undoped stacks' and crystalline oxides' values were calculated beforehand in the DFT code, with the same PAW files. A threshold shift is the vacuum step of a blank, which is the same stack with a layer of HfO₂, less this stack's. The blank's layer has as many cations as this one. What HSE06 adds to the blank is taken from a blank with eight. No cell was tested for whether bonds still join the silica to the hafnia.", "check_against_measurements": "At this dose the method failed its check. With La, Al and Y, mean shifts from the blank were 0.37 V off, where predicting no shift gives 0.29, though the three came out in the measured order. From the stack with no layer, which wasn't the check's zero, they were 0.20 V off. The measured values were interpolated or scaled from other doses, and the other elements and quantities are unchecked at this one. No measured shift was compared for Tl.", "limits": "There is no silicon channel, gate metal or fixed charge, and the layer was put at the interface by hand. The potentials have no explicit long-range electrostatics. PET-MAD's energies favour large dipoles more than r²SCAN's do, so it probably exaggerates differences between layers. The slab's free faces can set its gap. The melt's height is fixed by an assumed volume for each oxide, which the added thickness mostly repeats.", "note": "This is one small glass. Its step scatters from glass to glass by 0.6 to 1.2 V, depending on the layer, so only the mean of many is a prediction. A state's shares are as the DFT code divides it among the atoms, and another division would give other shares.", "zero_of_the_shifts": "The blank only adds HfO₂ to HfO₂, which should shift nothing, yet its vacuum step lies 0.41 ± 0.05 V from that of the stack with no layer, for an unknown cause. So the zero of these shifts is unsure by about that much, and those from the blank were mostly more negative than the measured ones.", "threshold_shift_of_all_cells_V": {"mean": -1.462, "standard_error": 0.076, "cells": 119, "mean_from_the_stack_with_no_layer": -1.042}, "r2SCAN": {"vacuum_step_hafnia_less_silica_eV": -1.516, "slab_gap_eV": 2.685, "highest_filled_state_shares": {"Si": 0.03, "O": 0.58, "Hf": 0.0, "Tl": 0.39}, "lowest_empty_state_shares": {"Si": 0.01, "O": 0.26, "Hf": 0.04, "Tl": 0.69}, "threshold_shift_V": -0.007, "largest_force_left_eV_per_angstrom": 0.139, "dopants": {"Tl": {"effective_coordination_number": 2.6, "oxygen_bond_angstrom": 2.519, "share_of_its_oxygens_on_Si": 0.48, "share_of_its_oxygens_on_Hf": 0.61}}, "Si_O_Si_bridges": 45, "oxygens_on_one_Si": 7, "O_O_bonds": 0}, "structure_from_the_learned_potentials": {"cell_angstrom": [10.5, 10.5, 30.0], "elements": "Si O O O O O O O O O Si Si O Si O O O O O Si O O Si Si Si O O Si O O O O O Si Si Si Si O O O Si O Si O O Si O Si O O O O O O O Si Si O O Si O Si Si O O Si O O O O O Si Hf Hf O Hf Hf O O O Hf O Hf O O O O O O O O O O O Hf Hf O O O O O O O O O O O Hf O O O Hf O Hf Hf O Hf O O Hf O Hf Hf O O Hf O O Hf O O Hf Hf O Hf O O O Hf O Hf O O Hf Tl O Tl O O Tl Tl Tl O Tl O O Tl Tl Tl Tl Tl Tl", "tags": "010010000000111110100001100110100011110101010110101010110010011000011110111212122212222222211122112221121221121212111212122211122111212111121221111111111111111111", "positions_angstrom": [[1.001, 0.464, 6.05], [0.75, 9.065, 9.733], [0.733, 9.462, 5.423], [10.414, 1.648, 5.708], [2.937, 8.487, 11.901], [9.079, 9.995, 8.387], [3.467, 5.588, 7.262], [7.79, 6.24, 5.062], [2.524, 7.428, 5.437], [0.857, 7.606, 7.375], [3.625, 1.691, 6.513], [9.263, 5.832, 5.644], [6.678, 1.49, 12.098], [4.139, 9.378, 11.393], [7.498, 3.946, 11.963], [4.965, 2.138, 13.707], [7.203, 6.566, 11.519], [1.061, 4.887, 7.611], [3.535, 6.001, 17.486], [0.24, 6.236, 8.004], [2.949, 3.075, 7.0], [9.174, 3.035, 7.741], [0.988, 7.881, 5.772], [8.031, 5.24, 11.135], [2.626, 3.598, 11.001], [4.939, 6.402, 5.114], [7.831, 2.153, 5.684], [0.093, 2.227, 10.881], [0.3, 6.273, 9.618], [4.55, 7.909, 7.194], [4.95, 1.676, 10.228], [6.599, 3.22, 7.741], [0.977, 0.293, 7.656], [2.572, 4.368, 7.874], [7.838, 2.411, 11.496], [0.115, 10.241, 8.912], [0.302, 5.147, 10.765], [7.504, 8.929, 10.227], [10.41, 6.859, 5.052], [5.505, 8.513, 11.846], [3.802, 6.824, 6.229], [7.872, 2.286, 9.897], [9.294, 2.764, 6.118], [7.946, 4.826, 9.551], [5.089, 1.95, 5.846], [6.463, 7.793, 10.761], [2.821, 3.949, 9.428], [7.906, 3.385, 8.718], [1.626, 2.346, 11.429], [3.947, 0.714, 7.747], [4.205, 0.301, 12.222], [9.305, 6.053, 7.269], [10.467, 1.03, 9.895], [6.349, 5.993, 7.224], [1.744, 4.939, 11.523], [4.932, 1.819, 11.997], [7.565, 9.588, 8.718], [6.233, 4.165, 5.287], [9.545, 5.554, 11.706], [6.339, 5.727, 5.617], [6.504, 0.295, 8.492], [4.943, 0.543, 9.054], [2.464, 6.25, 16.233], [2.498, 0.951, 5.602], [7.126, 8.416, 7.698], [6.422, 2.822, 6.154], [9.533, 4.225, 5.392], [10.4, 3.684, 10.172], [5.672, 7.14, 9.516], [3.974, 3.28, 11.805], [4.384, 9.695, 9.814], [5.906, 7.376, 7.929], [0.12, 0.326, 19.505], [8.608, 8.491, 20.785], [7.26, 0.58, 17.779], [8.763, 7.12, 24.519], [5.192, 8.474, 20.813], [1.759, 8.374, 22.935], [8.628, 6.251, 17.774], [1.762, 0.4, 23.13], [3.512, 9.786, 23.419], [5.261, 8.374, 22.937], [8.824, 10.2, 16.898], [0.015, 5.97, 24.943], [3.511, 3.164, 24.89], [8.762, 5.648, 23.133], [0.012, 8.41, 24.892], [5.26, 3.124, 22.934], [7.008, 3.162, 24.889], [7.011, 8.413, 24.894], [3.513, 0.723, 24.943], [8.165, 3.741, 19.073], [6.874, 2.053, 21.111], [9.314, 6.73, 20.17], [3.512, 4.535, 23.418], [0.012, 9.785, 23.421], [0.96, 6.373, 16.888], [9.8, 8.448, 16.488], [0.012, 3.162, 24.888], [7.011, 0.723, 24.948], [1.762, 3.125, 22.934], [10.459, 2.42, 19.589], [10.471, 4.084, 21.365], [3.512, 5.973, 24.946], [5.258, 9.664, 19.23], [8.761, 8.375, 22.937], [5.264, 0.399, 23.129], [1.91, 8.302, 20.74], [2.574, 5.077, 15.139], [5.261, 5.649, 23.13], [1.289, 9.074, 18.982], [7.011, 9.785, 23.423], [9.105, 9.086, 18.907], [1.763, 7.12, 24.517], [6.664, 0.634, 19.644], [3.507, 4.187, 21.198], [7.644, 5.651, 19.444], [8.761, 0.398, 23.134], [5.433, 4.961, 19.288], [5.262, 1.87, 24.517], [7.171, 4.567, 21.293], [8.762, 1.871, 24.518], [5.261, 7.12, 24.519], [7.01, 5.974, 24.943], [3.452, 9.52, 21.316], [10.318, 7.361, 18.291], [6.818, 7.355, 20.25], [0.012, 0.723, 24.944], [1.763, 1.872, 24.517], [1.886, 1.08, 20.303], [0.033, 9.359, 21.245], [3.195, 5.515, 19.392], [7.01, 4.536, 23.418], [8.298, 0.353, 15.119], [0.013, 4.536, 23.418], [6.934, 9.676, 21.28], [2.237, 3.828, 18.976], [3.736, 7.116, 20.558], [8.785, 2.865, 20.767], [1.764, 5.65, 23.127], [1.605, 3.024, 20.69], [3.508, 8.414, 24.889], [8.761, 3.124, 22.935], [5.461, 3.468, 20.765], [0.644, 8.698, 11.894], [8.76, 0.801, 20.221], [3.862, 6.397, 13.264], [9.376, 2.06, 12.005], [5.12, 2.055, 19.343], [5.165, 3.506, 17.283], [10.229, 3.427, 17.4], [3.325, 0.587, 18.312], [2.98, 7.667, 15.593], [1.436, 9.5, 15.383], [10.377, 0.698, 17.516], [1.443, 6.595, 19.642], [9.333, 6.329, 15.297], [5.2, 7.949, 16.942], [7.414, 2.578, 14.846], [8.138, 9.584, 13.161], [2.604, 2.787, 14.584], [4.921, 0.041, 14.657]]}, "structure_after_r2SCAN": {"cell_angstrom": [10.5, 10.5, 30.0], "elements": "Si O O O O O O O O O Si Si O Si O O O O O Si O O Si Si Si O O Si O O O O O Si Si Si Si O O O Si O Si O O Si O Si O O O O O O O Si Si O O Si O Si Si O O Si O O O O O Si Hf Hf O Hf Hf O O O Hf O Hf O O O O O O O O O O O Hf Hf O O O O O O O O O O O Hf O O O Hf O Hf Hf O Hf O O Hf O Hf Hf O O Hf O O Hf O O Hf Hf O Hf O O O Hf O Hf O O Hf Tl O Tl O O Tl Tl Tl O Tl O O Tl Tl Tl Tl Tl Tl", "tags": "010010000000111110100001100110100011110101010110101010110010011000011110111212122212222222211122112221121221121212111212122211122111212111121221111111111111111111", "positions_angstrom": [[1.001, 0.464, 6.05], [0.766, 9.094, 9.726], [0.733, 9.462, 5.423], [10.414, 1.648, 5.708], [2.87, 8.524, 11.868], [9.079, 9.995, 8.387], [3.467, 5.588, 7.262], [7.79, 6.24, 5.062], [2.524, 7.428, 5.437], [0.857, 7.606, 7.375], [3.625, 1.691, 6.513], [9.263, 5.832, 5.644], [6.624, 1.559, 12.119], [4.112, 9.379, 11.387], [7.486, 3.976, 11.96], [4.802, 2.163, 13.672], [7.201, 6.584, 11.512], [1.061, 4.887, 7.611], [2.454, 6.031, 17.355], [0.24, 6.236, 8.004], [2.949, 3.075, 7.0], [9.174, 3.035, 7.741], [0.988, 7.881, 5.772], [8.023, 5.26, 11.122], [2.61, 3.62, 10.996], [4.939, 6.402, 5.114], [7.831, 2.153, 5.684], [0.072, 2.244, 10.882], [0.29, 6.282, 9.617], [4.55, 7.909, 7.194], [4.931, 1.667, 10.21], [6.599, 3.22, 7.741], [0.977, 0.293, 7.656], [2.572, 4.368, 7.874], [7.812, 2.439, 11.502], [0.108, 10.26, 8.914], [0.29, 5.158, 10.766], [7.467, 8.941, 10.231], [10.41, 6.859, 5.052], [5.456, 8.478, 11.848], [3.802, 6.824, 6.229], [7.852, 2.298, 9.906], [9.294, 2.764, 6.118], [7.944, 4.832, 9.542], [5.089, 1.95, 5.846], [6.435, 7.794, 10.759], [2.796, 3.966, 9.425], [7.906, 3.385, 8.718], [1.604, 2.371, 11.441], [3.947, 0.714, 7.747], [4.183, 0.3, 12.198], [9.305, 6.053, 7.269], [10.447, 1.058, 9.885], [6.349, 5.993, 7.224], [1.728, 4.955, 11.533], [4.864, 1.829, 11.976], [7.565, 9.588, 8.718], [6.233, 4.165, 5.287], [9.533, 5.57, 11.699], [6.339, 5.727, 5.617], [6.504, 0.295, 8.492], [4.941, 0.532, 9.05], [1.427, 6.46, 16.125], [2.498, 0.951, 5.602], [7.126, 8.416, 7.698], [6.422, 2.822, 6.154], [9.533, 4.225, 5.392], [10.385, 3.699, 10.172], [5.664, 7.129, 9.51], [3.982, 3.31, 11.737], [4.393, 9.676, 9.806], [5.906, 7.376, 7.929], [-1.037, 0.443, 19.446], [7.444, 8.627, 20.701], [6.093, 0.65, 17.722], [7.57, 7.223, 24.436], [4.012, 8.562, 20.726], [0.566, 8.477, 22.852], [7.593, 6.298, 17.73], [0.57, 0.503, 23.046], [2.319, 9.889, 23.335], [4.069, 8.477, 22.854], [7.686, 10.262, 16.875], [-1.178, 6.073, 24.86], [2.319, 3.266, 24.807], [7.569, 5.751, 23.05], [-1.181, 8.513, 24.808], [4.068, 3.227, 22.85], [5.815, 3.265, 24.806], [5.819, 8.516, 24.811], [2.32, 0.826, 24.86], [6.926, 3.824, 18.992], [5.691, 2.152, 21.052], [8.164, 6.864, 20.154], [2.32, 4.638, 23.335], [-1.181, 9.888, 23.338], [-0.087, 6.565, 16.758], [8.699, 8.55, 16.415], [-1.18, 3.265, 24.805], [5.818, 0.826, 24.865], [0.57, 3.228, 22.85], [9.263, 2.517, 19.545], [9.262, 4.212, 21.277], [2.32, 6.076, 24.863], [4.057, 9.775, 19.155], [7.568, 8.478, 22.854], [4.071, 0.502, 23.046], [0.747, 8.382, 20.662], [1.491, 5.417, 14.894], [4.068, 5.752, 23.047], [0.141, 9.195, 18.927], [5.819, 9.888, 23.34], [7.97, 9.176, 18.816], [0.571, 7.223, 24.434], [5.473, 0.731, 19.574], [2.33, 4.288, 21.098], [6.549, 5.785, 19.398], [7.568, 0.501, 23.051], [4.27, 5.06, 19.215], [4.07, 1.973, 24.434], [6.003, 4.686, 21.215], [7.569, 1.974, 24.435], [4.069, 7.223, 24.436], [5.818, 6.076, 24.86], [2.271, 9.605, 21.233], [9.223, 7.473, 18.202], [5.656, 7.488, 20.098], [-1.18, 0.826, 24.861], [0.57, 1.975, 24.434], [0.736, 1.226, 20.217], [-1.139, 9.48, 21.165], [2.073, 5.597, 19.258], [5.818, 4.639, 23.335], [7.078, 0.337, 15.081], [-1.18, 4.639, 23.335], [5.739, 9.774, 21.204], [0.995, 3.97, 18.893], [2.57, 7.206, 20.44], [7.589, 2.959, 20.69], [0.572, 5.753, 23.044], [0.415, 3.157, 20.62], [2.315, 8.516, 24.806], [7.568, 3.227, 22.852], [4.295, 3.58, 20.685], [0.516, 8.651, 11.856], [7.573, 0.87, 20.148], [3.412, 6.677, 13.433], [9.351, 2.072, 12.006], [3.976, 2.183, 19.238], [4.582, 3.557, 17.268], [9.261, 3.577, 17.35], [2.149, 0.76, 18.203], [2.013, 7.926, 15.666], [0.439, 9.672, 15.361], [9.213, 0.808, 17.453], [0.299, 6.697, 19.516], [8.383, 6.437, 15.152], [4.194, 8.084, 16.967], [6.791, 2.819, 14.728], [7.873, 9.788, 13.167], [2.028, 3.169, 14.588], [4.458, 0.215, 14.842]]}, "run_times": ["melt and quench of 2 cells with the learned potential PET-MAD, 64 runs (162 atoms): 2,665 to 5,609 s each on 4 vCPUs (AMD EPYC, Intel Xeon).", "r²SCAN relaxation, 119 runs (162 atoms): 107 to 829 s each on 16 vCPUs (AMD EPYC, Intel Xeon).", "HSE06 single point, 4 runs (162 atoms): 426 to 900 s each on 16 vCPUs (AMD EPYC, Intel Xeon)."]}